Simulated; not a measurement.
{"formula": "Sr3Ca5", "space_group": "Cmmm", "property": "magnetic ground state among collinear orders", "method": {"name": "r²SCAN", "program": "dft", "known_error": "On metals with no moment on V to Ni or in an f shell in our tests, it told rightly whether a magnet has a net moment or is an antiferromagnet in 4 of 7, gave moments to 7 of 18 that have no magnetic order, and made weak magnets' moments several times too large. Its competing phases and elements may have used any of our builds. Put on one zero, their energies agreed within 0.13 meV per atom in nine of ten, but about one magnetic run in fifty ended in another state."}, "notes": ["The moments are spins alone, and a site's is that within a sphere whose radius is about 0.4 of its atom's shortest bond.", "A label such as Sr1 counts that element's sites, in the structure's order."], "caution": "Some of these results are doubtful; see the notes after them.", "structure": {"cell": {"a": 11.506, "b": 11.603, "c": 5.742}, "sites": [["Sr", "2a", 0, 0, 0], ["Sr", "4j", 0, 0.2542, 0.5], ["Ca", "2b", 0.5, 0, 0], ["Ca", "4e", 0.25, 0.25, 0], ["Ca", "4h", 0.2545, 0, 0.5]], "relaxed_in": "r²SCAN", "starting_structure": "a calculated one from the Alexandria database"}, "values": {"magnetic_order": "ferromagnetic", "kind_of_order_is_decided_in_this_method": false, "net_moment_μB_per_formula_unit": 0.71, "magnetisation_T": 0.022, "site_moments_μB": {"Sr1": 0.04, "Sr2": 0.04, "Ca1": 0.04, "Ca2": 0.04, "Ca3": 0.03}, "spin_polarisation_at_fermi_level_percent": -7, "list_of_orders": [{"order": "parallel spins", "energy_meV_per_magnetic_atom": -2.9}, {"order": "no moments", "energy_meV_per_magnetic_atom": 0}]}, "ground_state": {"method": "r²SCAN", "program": "dft", "energy_above_hull_meV_per_atom": 25}, "notes_on_the_results": {"notes": ["By their coarse meshes of k-points, the list's energies can be several meV off.", "The polarisation is averaged over about 0.1 eV, and is negative since it favours the minority spin.", "The magnetic order is undecided, since the lowest states are too close to rank with confidence. One of them has no moments, and the values are for another. DFT often gives a metal weak moments that the real one lacks, so this one's may not be real.", "No state is clearly lower than this one, of those found from eight collinear starts. The list's distances and energies, per Sr or Ca atom, are from rougher runs with fewer k-points, on the structure relaxed from parallel spins. With the two compared states relaxed and with the full k-points, the best other state lies 0.4 meV per Sr or Ca atom higher. One rougher run, whose opposed spins are slight within the atomic spheres, ended 2.2 meV per Sr or Ca atom above parallel spins, and isn't counted among the other states."]}}